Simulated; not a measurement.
{"formula": "BaAgIn2", "space_group": "R3m", "property": "Bader charges", "method": {"name": "r²SCAN, with Bader's analysis of the density", "program": "our DFT code", "known_error": "In our tests on over 100 crystals, our DFT code's and VASP's mean charges of an element differed by 0.01 e in the median, and by about 0.3 e at most, in perchlorates, where our DFT code's match a calculation with all the electrons."}, "notes": ["Sites are numbered by element in the order of the structure's list, and are given only where an element's atoms differ by 0.05 e or more.", "A Bader charge is not an oxidation state: in a salt it's usually smaller, and in an alloy it also counts how the atoms share the space.", "Our own script averages the atoms' charges, and gives any maximum of the density on a bond between two like atoms of a non-metal or metalloid to those atoms.", "Electrons between the atoms, as in an electride, count as an atom's unless the density has a maximum there."], "values": {"mean_charges_e": {"Ba": 1.24, "Ag": -0.62, "In": -0.31}, "charges_of_unlike_sites_e": {"In1": -0.26, "In2": -0.37}, "mean_basin_volumes_Å3": {"Ba": 32.4, "Ag": 26.8, "In": 32.8}}, "structure": {"cell": {"a": 4.801, "c": 18.738}, "sites": [["Ba", "3a", 0, 0, 0], ["Ag", "3a", 0, 0, 0.1862], ["In", "3a", 0, 0, 0.5374], ["In", "3a", 0, 0, 0.7914]], "relaxed_in": "r²SCAN", "starting_structure": "a calculated one from the Alexandria database"}, "ground_state": {"method": "r²SCAN", "program": "our DFT code", "energy_above_hull_meV_per_atom": 84, "magnetic_order": "none"}, "notes_on_the_results": {"notes": ["The remaining notes are on the crystal's structure and ground state.", "Another structure of this formula, one from Alexandria in space group P2_1/m, lies 36 meV per atom below the crystal."]}, "run_times": {"this_property": ["Our DFT code, r²SCAN single point with Bader charges (4 atoms, 1,936 k-points): 37 s on 4 vCPUs (Intel Xeon)."]}}